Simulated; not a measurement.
{"formula": "Tm2Mn2O7", "space_group": "Fd-3m", "property": "relaxed structure and formation energy", "method": {"name": "r²SCAN+U (U = 1.7 eV on Mn)", "program": "our DFT code", "known_error": "On oxides and halides with a U in our tests, it missed measured formation enthalpies by 0.03 eV per atom and volumes by 1% on average. Its competing phases and elements may have used one too. Put on one zero, their energies agreed within 0.13 meV per atom in nine of ten, but about one magnetic run in fifty ended in another state."}, "notes": ["A learned potential took the relaxation's first steps, and DFT finished it. No distortion of lower symmetry was looked for, except any that an order of spins or orbitals brings, so the crystal may be unstable against one.", "The hull is built from a list of measured and predicted phases of these elements, in the same method. Most of those were relaxed by a learned potential and then loosely by DFT, which in a few left the potential's cell as it was.", "The energies of the metals with a U, and of O₂, F₂ and Cl₂, each have a shift that is fitted to measured formation enthalpies.", "A label such as O1 counts that element's sites, in the structure's order.", "The formation energy is relative to hcp Tm (taken without spin, though weak 5d moments would lower that metal by about 25 meV per atom in r²SCAN with 4f frozen), Mn's fitted energy and O₂'s fitted energy.", "Our list of phases has no other structure of this formula, so none was compared.", "Tm is calculated as trivalent, with its 4f electrons held in the core, so their moment and levels are left out. Its PAW file is pslibrary's, regenerated with an added f projector that was set by agreement with VASP.", "Holding 4f in the core leaves false steps in formation energy from one lanthanide to the next. In our tests against measurement, and relative to La₂O₃, the sesquioxides in plain r²SCAN are bound too weakly by 0.4 eV for each Pr, 0.25 for Nd and 0.1 for Sm, and too strongly by up to 0.1 for Tb to Er and 0.2 for Tm. Gd's and Lu's, with 4f in the valence, are 0.15 and 0.2 too weak on that scale. The steps are smaller in alloys. The energy above the hull mostly cancels these steps. A frozen 4f shell overstates the lanthanides' contraction. In our r²SCAN tests against measured cells, insulators' volumes were typically 2% too large with Pr or Nd and 1 to 2% too small with Dy to Tm, against 0.5% too large with Y, La or Lu. Tm's empty 4f level may really lie below the conduction band, and narrow the gap.", "In our tests on oxides, the gap in r²SCAN with a U missed measured ones by 0.5 eV on average, and was about as often too wide as too narrow.", "r²SCAN+U can choose the wrong magnetic order, or give one to a crystal that really has none."], "values": {"formation_energy_eV_per_atom": -2.972, "energy_above_hull_meV_per_atom": 0, "band_gap_eV": 1.78, "gap_is_direct": false, "least_direct_gap_eV": 1.88, "density_g_per_cm3": 7.87, "volume_Å3_per_atom": 10.74, "magnetic_order_without_4f_moments": "ferromagnetic", "kind_of_order_is_decided_in_this_method": true, "net_moment_without_4f_moments_μB_per_formula_unit": 6.0, "dimensions_of_bonding": 3, "is_polar": false, "nearest_neighbours_Å": {"Mn–O": 1.91, "Tm–O": 2.12}, "neighbours": {"Tm": "8 O (2 at 2.12 and 6 at 2.40 Å, the nearest two 180° apart)", "Mn": "6 O at 1.91 Å [MnO₆ octahedron, angles 83 to 97°]", "O1": "4 Tm at 2.12 Å", "O2": "2 Mn at 1.91 Å (131° apart) and 2 Tm at 2.40 Å"}, "shortest_distances_of_other_pairs_Å": {"Tm–Tm": 3.47, "Tm–Mn": 3.47, "Mn–Mn": 3.47}, "lowest_mixture_of_other_formulas": [{"formula": "TmMn2O5", "space_group": "Pbam", "share_of_atoms": 0.545, "formation_energy_eV_per_atom": -2.705, "structure_is_from": "the Materials Project"}, {"formula": "Tm5Mn2O12", "space_group": "C2/m", "share_of_atoms": 0.432, "formation_energy_eV_per_atom": -3.332, "structure_is_by_analogy": true}, {"formula": "O2", "share_of_atoms": 0.023}], "energy_above_that_mixture_meV_per_atom": -58}, "structure": {"origin_choice": 2, "cell": {"a": 9.812}, "sites": [["Tm", "16c", 0, 0, 0], ["Mn", "16d", 0.5, 0.5, 0.5], ["O", "8a", 0.125, 0.125, 0.125], ["O", "48f", 0.4194, 0.125, 0.125]], "relaxed_in": "r²SCAN+U (U = 1.7 eV on Mn)", "before_relaxation": {"source": "a calculated one from the Materials Project", "space_group": "Fd-3m", "origin_choice": 2, "cell": {"a": 9.801}, "sites": [["Tm", "16c", 0, 0, 0], ["Mn", "16d", 0.5, 0.5, 0.5], ["O", "8a", 0.125, 0.125, 0.125], ["O", "48f", 0.42, 0.125, 0.125]]}}, "measured": ["The measured highest Raman-active phonon that isn't an LO mode is 597 cm⁻¹, by Raman scattering, on a powder (Karoblis et al., Inorganic Chemistry, 2023)."], "notes_on_the_results": {"notes": ["Through its 8 O, Tm shares edges with 6 Tm and 6 Mn. Through its 6 O, Mn shares edges with 6 Tm, and corners with 6 Mn (Mn–O–Mn 131°).", "The relaxed crystal is itself among the listed phases, one from the Materials Project, and the Materials Project or the COD lists a sample in its space group.", "Occupations of the d shells' natural orbitals, out of 1 for each spin, with U = 1.7 eV on Mn: Mn, majority 0.99 × 3, 0.50 × 2 and minority 0.32 × 2, 0.12 × 2, 0.09.", "The band gap runs from the top of the valence bands at X in the minority spin to the bottom of the conduction bands at Γ in the other. The least direct gap within one spin lies at Γ."]}, "run_times": {"relaxation_and_ground_state": ["The learned potential PET-OMat, first guess at the structure, which DFT may not use (22 atoms): 7 s on 4 vCPUs (AMD EPYC).", "Our DFT code, r²SCAN+U single point, 5 runs (22 atoms): from 12 s (4×4×4 k-mesh, light settings) to 27 s (6×6×6 k-mesh, spin-polarised) on 4 vCPUs (AMD EPYC), summing to 94 s.", "Our DFT code, r²SCAN+U single point, 5 runs (44 atoms, spin-polarised): from 17 s (32 k-points, light settings) to 59 s (108 k-points) on 16 vCPUs (AMD EPYC), summing to 2.6 min.", "Our DFT code, r²SCAN+U relaxation, 3 runs (spin-polarised, 5 steps): from 9 s (22 atoms, 4×4×4 k-mesh) to 34 s (44 atoms, 36 k-points) on 16 vCPUs (AMD EPYC), summing to 66 s.", "Our DFT code, r²SCAN+U single point with band energies, 2 runs (22 atoms, 6×6×6 k-mesh, spin-polarised): 11 s (bands at 5 k-points) and 14 s (bands at 20 k-points) on 16 vCPUs (AMD EPYC).", "Together these used 73 vCPU-minutes."]}}